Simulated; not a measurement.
{"material": "amorphous Si₉₅Y₅ oxynitride with 70% N", "family": "silicate glasses and oxynitrides", "design": {"base": "Si", "second": "Y", "second_percent": 5, "third": null, "third_percent": 0, "fourth": null, "fourth_percent": 0, "nitrogen": 70}, "nominal_atomic_percent": {"N": 41.58, "O": 17.82, "Si": 38.57, "Y": 2.03}, "method": "The learned potential PET-MAD-S 1.6 cooled 6 melts of about 101 atoms (starting temperature 3700 to 4200 K) at 81 to 93 K/ps, with its pressure corrected to DFT's, to 45% of their starting temperature, and then to 300 K in a few ps. r²SCAN+rVV10 then relaxed each glass's atoms and volume at 0 K. Springs kept the hot anions from pairing. So fast a quench leaves more disorder than a real glass has, and the composition may really crystallise or unmix. VASP then calculated the cells in r²SCAN+rVV10 at one k-point, without spin. A cell counts as relaxed if no force is over 0.15 eV/Å. A learned potential proposes how the ions follow a strain or a field, and directions in which it slides are pinned. That can leave one cell's modulus a fifth too high. The moduli are Voigt's averages, an upper bound. Neighbours are counted within 1.32 times the cation's usual distance to its three nearest anions, and their means are over the cations. The mean bond length averages each kind of bond's median. The formation energy is from the elements' crystals and molecules, whose runs had their own cutoff and k-meshes, with no correction. The electrons' responses are plain r²SCAN's. The spectrum is of independent electrons on a finer mesh, with the empty bands raised by HSE06's shift. Tauc's line is fitted where α is 30,000 to 200,000 per cm, and no gap is given where it ends well below the cells' lowest transitions. The index is at 633 nm, from ε∞ in a finite field, with that spectrum's dispersion.", "check_against_measurements": {"summary": "Against measurements on dense films and bulk glasses of oxides and oxynitrides, this method's mean error, and its root-mean-square error in a change, were: density 1% low and 5% (45 cases); Young's modulus 18% low and 21% (29 cases); index 1% high and 3% (34 cases); dielectric constant κ 3% low and 37% (76 cases); Tauc gap 13% low and 23% (31 cases, and 1 with no value). Over amorphous materials of all sorts, they were 1% high and 2% for 50 bond lengths, and 1% high and 13% for 53 coordination numbers. No formation energy or thermal conductivity was compared.", "properties": {"density": {"bar": "met", "least_change_taken_as_resolved": "12%"}, "Young's modulus": {"bar": "missed, with an error in a change of 21% (23% among films), against a bar of 11% and 64% for predicting no change", "least_change_taken_as_resolved": "26%"}, "refractive index": {"bar": "missed, with an error in a change of 4.1% among films, against a bar of 3.5% and 19% for predicting no change", "least_change_taken_as_resolved": "7%"}, "dielectric constant κ": {"bar": "missed, with an error in a change of 37% (45% among films), against a bar of 15% and 90% for predicting no change", "least_change_taken_as_resolved": "45%"}, "Tauc gap": {"bar": "missed, with an error in a change of 23%, against a bar of 9% and 39% for predicting no change", "least_change_taken_as_resolved": "26%"}, "mean bond length": {"bar": "missed, with an error in a change of 2.7% among films, against a bar of 2% and 22% for predicting no change", "least_change_taken_as_resolved": "4%"}, "mean coordination number": {"bar": "missed, with an error in a change of 13% (15% among films), against a bar of 10% and 69% for predicting no change", "least_change_taken_as_resolved": "17%"}}}, "density_g_per_cm3": {"mean": 3.062, "standard_error": 0.015, "cells": 5}, "youngs_modulus_gpa": {"mean": 197.299, "standard_error": 7.262, "cells": 5}, "refractive_index": {"mean": 1.914, "standard_error": 0.007, "cells": 4}, "static_dielectric_constant": {"mean": 8.229, "standard_error": 0.179, "cells": 4}, "tauc_gap_ev": {"mean": 4.783, "standard_error": 0.05, "cells": 4}, "mean_coordination": {"mean": 4.141, "standard_error": 0.02, "cells": 5}, "mean_bond_length_angstrom": {"mean": 1.767, "standard_error": 0.002, "cells": 5}, "formation_energy_ev_per_atom": {"mean": -1.605, "standard_error": 0.008, "cells": 5}, "reuss_lower_bound_on_youngs_modulus_gpa": 190.415, "neighbours": {"N": {"Si": {"number": 2.89, "median_distance_angstrom": 1.737}, "Y": {"number": 0.205, "median_distance_angstrom": 2.441}}, "O": {"Si": {"number": 2.0, "median_distance_angstrom": 1.639}, "Y": {"number": 0.211, "median_distance_angstrom": 2.404}}, "Si": {"N": {"number": 3.113, "median_distance_angstrom": 1.737}, "O": {"number": 0.923, "median_distance_angstrom": 1.639}}, "Y": {"N": {"number": 4.3, "median_distance_angstrom": 2.441}, "O": {"number": 1.9, "median_distance_angstrom": 2.404}}}, "spectrum": {"note": "Near and below the gap it includes the defect states that so fast a quench leaves.", "photon_energy_ev": [3.8, 4.3, 4.8, 5.3, 5.8, 6.3, 6.8, 7.3, 7.8], "epsilon_2": [0.0, 0.012, 0.056, 0.165, 0.432, 0.778, 1.23, 1.735, 2.326]}, "notes_on_the_results": {"remarks": ["Cell 5 gave no relaxation. The relaxation stalled.", "HSE06's highest filled and lowest empty levels at Γ, which may be a defect's, lie 3.88, 4.65, 4.43, 4.56 eV apart in the cells. It puts the six levels on each side of the gap 0.95 eV further apart, on average, than r²SCAN does.", "Tauc's line is fitted to the cells' mean r²SCAN spectrum of independent electrons, raised by that much, where α is 30,000 to 200,000 cm⁻¹. α first reaches 10,000 cm⁻¹ at 5.10 eV and 100,000 cm⁻¹ at 6.25 eV.", "The cells' own indices are 1.915, 1.901, 1.909, 1.934, and those cells' mean density is 3.065 g/cm³."]}, "run_times": ["melt and quench on the learned potential PET-MAD-S 1.6 (with VASP's single points, to correct its pressure), 6 runs (101 atoms): 5,508 to 5,727 s each on 4 vCPUs (AMD EPYC).", "r²SCAN+rVV10 relaxation in VASP, 6 runs (101 atoms): 173 to 13,468 s each on 16 vCPUs (AMD EPYC, Intel Xeon).", "r²SCAN response to a field in VASP, 4 runs (101 atoms): 782 to 1,420 s each on 16 vCPUs (AMD EPYC).", "r²SCAN+rVV10 force constants in VASP, 4 runs (101 atoms): 385 to 915 s each on 16 vCPUs (AMD EPYC, Intel Xeon).", "r²SCAN+rVV10 elastic constants in VASP, 5 runs (101 atoms): 467 to 967 s each on 16 vCPUs (AMD EPYC, Intel Xeon).", "HSE06 levels in VASP, 4 runs (101 atoms): 80 to 133 s each on 16 vCPUs (AMD EPYC).", "r²SCAN optical spectrum in VASP, 4 runs (101 atoms): 314 to 758 s each on 16 vCPUs (AMD EPYC, Intel Xeon)."]}